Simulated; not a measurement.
{"material": "amorphous SiO₂/largely crystalline HfO₂ with an oxide layer of 75% Nb and 25% Sc", "family": "dipole layers between amorphous silica and largely crystalline hafnia", "design": {"dopant": "Sc", "codopant": "Nb", "share": 75}, "added_cations_1e14_per_cm2": {"Nb": 5.44, "Sc": 1.81}, "method": "Learned potentials made this structure. NEP89 quenched the two films, and PET-MAD relaxed them, and then, with every mass set to 25 u, melted the middle of the stack at 5000 K, held it at 3200 K for 4.5 ps, cooled it to 1400 K in 9 ps and then to 100 K, and relaxed it. r²SCAN at 500 eV (PAW, Γ point, dipole correction) then relaxed it for up to 12 steps, towards 0.12 eV/Å. Atoms tagged 0 stayed where the potentials put them, and those tagged 2 moved as one body. The undoped stacks' and crystalline oxides' values were calculated beforehand in the DFT code, with the same PAW files. A threshold shift is the vacuum step of a blank, which is the same stack with a layer of HfO₂, less this stack's.", "check_against_measurements": "This method missed its check: for six elements, differences between mean shifts were 0.32 V off, where 0.25 was allowed and predicting no change gives 0.44. That supports a large change's direction, and not its size. The other quantities are unchecked. No measured shift was compared for Nb. Measured with Sc alone, in other stacks: −0.05 V for a whole film of its oxide, with fixed charge taken out (Adachi et al., ECS Transactions 11(4), 157, 2007).", "limits": "There is no silicon channel, gate metal or fixed charge, and the layer was put at the interface by hand. The potentials have no explicit long-range electrostatics. PET-MAD's energies favour large dipoles more than r²SCAN's do, so it probably exaggerates differences between layers. The slab's free faces can set its gap. The melt's height is fixed by an assumed volume for each oxide, which the added thickness mostly repeats.", "note": "This is one small glass. Its step scatters from glass to glass by 0.6 to 1.2 V, depending on the layer, so only the mean of many is a prediction. A state's shares are as the DFT code divides it among the atoms, and another division would give other shares.", "zero_of_the_shifts": "The blank only adds HfO₂ to HfO₂, which should shift nothing, yet its vacuum step lies 0.26 ± 0.05 V from that of the stack with no layer, for an unknown cause. So the zero of these shifts is unsure by about that much, and those from the blank were mostly more negative than the measured ones. This layer's mean shift is negative from the blank and positive from the stack with no layer, so the calculation doesn't show which way it moves a threshold.", "threshold_shift_of_all_cells_V": {"mean": -0.205, "standard_error": 0.066, "cells": 126, "mean_from_the_stack_with_no_layer": 0.056}, "r2SCAN": {"vacuum_step_hafnia_less_silica_eV": -1.827, "slab_gap_eV": 3.634, "highest_filled_state_shares": {"O": 0.95, "Si": 0.01, "Hf": 0.02, "Sc": 0.01, "Nb": 0.01}, "lowest_empty_state_shares": {"O": 0.31, "Si": 0.0, "Hf": 0.07, "Sc": 0.02, "Nb": 0.6}, "threshold_shift_V": 0.412, "largest_force_left_eV_per_angstrom": 0.604, "dopants": {"Nb": {"effective_coordination_number": 5.43, "oxygen_bond_angstrom": 1.965, "share_of_its_oxygens_on_Si": 0.19, "share_of_its_oxygens_on_Hf": 0.81}, "Sc": {"effective_coordination_number": 4.75, "oxygen_bond_angstrom": 2.097, "share_of_its_oxygens_on_Si": 0.18, "share_of_its_oxygens_on_Hf": 0.82}}, "Si_O_Si_bridges": 44, "oxygens_on_one_Si": 8, "O_O_bonds": 0}, "structure_from_the_learned_potentials": {"cell_angstrom": [10.5, 10.5, 29.0], "elements": "O O O O O Si Si O Si Si Si O Si Si O O O Si O Si Si O O Si Si Si O O O O O Si O O O O O O O O Si O O O Si O O O O O O O O Si O O O Si Si O Si Si Si O Si O Si O O O O O Hf O O O Hf O Hf O O O O O O O Hf O O O Hf Hf O O O O Hf O O O O O O Hf Hf O Hf O Hf O O Hf O O Hf Hf O O Hf O Hf O Hf O Hf O Hf O O Hf O Hf O O Hf O O O O O O O Hf Hf O O Sc Nb Nb O O O Nb O O Nb O O O O O Nb Nb O O O O O O Sc", "tags": "10101100000011110010110100110001001100111010000101011100101101001011011021122222121211221221222121211111111222211122211221121112221212122121121111111111111111111111111111", "positions_angstrom": [[9.611, 7.282, 10.159], [6.463, 9.793, 5.032], [8.227, 5.933, 11.983], [7.145, 3.904, 5.413], [5.674, 5.037, 12.268], [9.288, 0.776, 8.767], [5.062, 9.721, 5.87], [4.737, 3.018, 5.956], [2.286, 0.317, 5.949], [1.471, 7.931, 7.218], [6.609, 5.971, 8.305], [3.157, 4.156, 7.686], [2.033, 5.652, 11.573], [9.518, 5.88, 10.992], [1.2, 8.171, 8.812], [2.854, 4.498, 12.334], [5.326, 6.929, 7.93], [5.747, 4.28, 6.147], [2.476, 7.1, 12.178], [3.699, 2.698, 7.145], [0.082, 8.574, 9.923], [4.718, 2.905, 10.863], [3.79, 0.089, 5.313], [7.682, 9.974, 14.022], [8.681, 3.822, 5.98], [6.807, 9.943, 8.299], [9.767, 9.91, 9.494], [5.191, 9.958, 11.941], [4.597, 8.189, 5.76], [6.177, 4.528, 7.698], [0.676, 4.201, 8.324], [3.802, 2.045, 9.856], [8.748, 3.639, 7.6], [8.982, 10.395, 5.093], [0.404, 5.585, 11.795], [6.706, 5.831, 9.885], [1.889, 9.407, 6.661], [8.011, 6.479, 7.584], [9.77, 2.14, 9.503], [7.656, 0.798, 8.665], [2.149, 4.234, 8.956], [4.516, 2.015, 8.364], [3.927, 1.556, 13.053], [9.978, 0.842, 7.309], [9.97, 1.032, 5.693], [5.452, 10.163, 7.409], [8.366, 7.775, 5.27], [2.379, 2.838, 9.742], [2.732, 6.909, 6.966], [0.748, 8.904, 11.347], [0.962, 0.732, 5.085], [2.725, 9.69, 12.792], [3.424, 0.635, 10.565], [1.674, 8.468, 12.594], [9.45, 2.54, 5.333], [2.49, 1.681, 6.823], [6.125, 7.541, 11.734], [7.912, 9.303, 5.611], [6.42, 9.089, 11.421], [6.614, 9.25, 9.783], [9.066, 6.73, 6.324], [6.664, 6.043, 11.491], [4.341, 6.862, 6.621], [4.889, 5.607, 5.716], [3.789, 0.229, 12.117], [9.337, 5.275, 5.643], [9.746, 3.638, 8.864], [7.649, 9.507, 12.46], [0.046, 7.358, 6.655], [2.333, 5.497, 9.961], [9.238, 4.644, 9.998], [7.828, 9.237, 7.244], [9.632, 9.396, 22.428], [0.266, 4.231, 17.948], [5.038, 1.979, 17.507], [0.245, 0.647, 22.149], [6.964, 7.646, 23.519], [5.812, 2.396, 23.958], [4.373, 2.394, 22.439], [3.004, 9.388, 23.901], [5.728, 4.636, 18.258], [0.56, 5.897, 23.964], [6.335, 7.373, 16.003], [5.813, 5.9, 23.958], [8.77, 10.337, 17.99], [9.897, 2.292, 20.279], [6.965, 4.147, 23.524], [3.003, 5.891, 23.912], [6.791, 9.92, 19.912], [0.246, 4.145, 22.152], [9.63, 2.397, 22.431], [10.057, 7.8, 19.41], [2.967, 0.645, 21.953], [5.493, 4.144, 22.143], [3.004, 2.387, 23.917], [10.172, 2.211, 16.517], [9.631, 5.897, 22.427], [0.523, 9.661, 16.077], [0.561, 2.394, 23.968], [5.333, 9.964, 17.457], [2.661, 1.289, 16.465], [0.846, 0.787, 18.238], [9.494, 9.48, 20.37], [9.925, 4.594, 16.087], [9.348, 0.416, 16.255], [3.068, 4.044, 17.41], [7.178, 6.241, 17.412], [5.494, 7.643, 22.133], [4.376, 5.893, 22.438], [2.97, 7.632, 21.953], [8.252, 2.4, 23.896], [6.354, 8.016, 20.072], [7.983, 7.288, 18.941], [2.15, 5.535, 19.631], [1.713, 7.642, 23.538], [1.711, 4.142, 23.544], [8.22, 4.146, 21.939], [8.557, 0.903, 14.187], [2.848, 4.916, 15.604], [8.22, 0.651, 21.939], [6.961, 0.647, 23.522], [9.989, 5.949, 20.284], [3.021, 7.49, 19.789], [8.252, 9.397, 23.889], [3.877, 4.199, 19.354], [3.581, 9.474, 15.767], [8.524, 0.696, 19.733], [2.968, 4.134, 21.96], [0.562, 9.394, 23.966], [4.377, 9.393, 22.43], [1.996, 2.827, 19.373], [1.713, 0.642, 23.54], [0.054, 7.734, 17.524], [0.248, 7.647, 22.144], [5.171, 0.636, 19.14], [5.813, 9.396, 23.952], [8.252, 5.9, 23.891], [1.39, 8.636, 19.784], [8.222, 7.644, 21.937], [7.034, 1.914, 19.097], [4.504, 5.983, 20.342], [5.491, 0.646, 22.137], [0.529, 4.257, 19.861], [2.162, 9.907, 17.314], [8.875, 6.457, 16.034], [8.691, 9.098, 15.048], [1.665, 0.888, 20.089], [6.656, 3.067, 17.51], [1.481, 2.525, 17.269], [6.24, 10.317, 14.679], [6.389, 2.672, 13.161], [8.906, 3.886, 14.487], [4.55, 3.501, 12.688], [0.723, 8.172, 13.9], [3.079, 8.138, 17.883], [7.551, 2.647, 14.546], [5.519, 7.358, 18.361], [7.604, 1.674, 16.371], [6.338, 3.621, 15.683], [1.285, 3.633, 15.605], [4.493, 2.457, 20.228], [4.701, 8.082, 16.616], [10.315, 7.775, 15.584], [3.167, 0.272, 18.997], [4.487, 8.984, 20.3], [4.043, 3.855, 14.522], [0.834, 6.089, 15.522], [8.182, 4.403, 17.41], [3.76, 6.671, 15.83], [4.805, 0.622, 15.841]]}, "structure_after_r2SCAN": {"cell_angstrom": [10.5, 10.5, 29.0], "elements": "O O O O O Si Si O Si Si Si O Si Si O O O Si O Si Si O O Si Si Si O O O O O Si O O O O O O O O Si O O O Si O O O O O O O O Si O O O Si Si O Si Si Si O Si O Si O O O O O Hf O O O Hf O Hf O O O O O O O Hf O O O Hf Hf O O O O Hf O O O O O O Hf Hf O Hf O Hf O O Hf O O Hf Hf O O Hf O Hf O Hf O Hf O Hf O O Hf O Hf O O Hf O O O O O O O Hf Hf O O Sc Nb Nb O O O Nb O O Nb O O O O O Nb Nb O O O O O O Sc", "tags": "10101100000011110010110100110001001100111010000101011100101101001011011021122222121211221221222121211111111222211122211221121112221212122121121111111111111111111111111111", "positions_angstrom": [[9.777, 7.392, 10.333], [6.463, 9.793, 5.032], [8.396, 5.95, 12.007], [7.145, 3.904, 5.413], [5.882, 5.12, 12.26], [9.253, 0.809, 8.75], [5.062, 9.721, 5.87], [4.737, 3.018, 5.956], [2.286, 0.317, 5.949], [1.471, 7.931, 7.218], [6.609, 5.971, 8.305], [3.157, 4.156, 7.686], [2.214, 5.705, 11.613], [9.7, 5.925, 11.036], [1.22, 8.162, 8.794], [3.061, 4.869, 12.735], [5.326, 6.929, 7.93], [5.747, 4.28, 6.147], [2.646, 7.271, 11.736], [3.699, 2.698, 7.145], [0.153, 8.69, 9.886], [4.552, 3.066, 10.81], [3.79, 0.089, 5.313], [8.101, 10.091, 13.672], [8.681, 3.822, 5.98], [6.807, 9.943, 8.299], [9.709, 9.916, 9.433], [5.492, 10.016, 11.814], [4.597, 8.189, 5.76], [6.177, 4.528, 7.698], [0.676, 4.201, 8.324], [3.772, 2.051, 9.822], [8.748, 3.639, 7.6], [8.982, 10.395, 5.093], [0.585, 5.603, 11.827], [6.8, 5.878, 9.884], [1.889, 9.407, 6.661], [8.011, 6.479, 7.584], [9.718, 2.169, 9.514], [7.618, 0.818, 8.672], [2.145, 4.143, 8.955], [4.516, 2.015, 8.364], [4.348, 1.463, 13.094], [9.978, 0.842, 7.309], [9.97, 1.032, 5.693], [5.452, 10.163, 7.409], [8.366, 7.775, 5.27], [2.284, 2.674, 9.638], [2.732, 6.909, 6.966], [1.014, 9.291, 11.109], [0.962, 0.732, 5.085], [3.02, 9.71, 12.694], [3.595, 0.65, 10.576], [1.927, 8.626, 12.25], [9.45, 2.54, 5.333], [2.49, 1.681, 6.823], [6.334, 7.595, 11.791], [7.912, 9.303, 5.611], [6.667, 9.088, 11.317], [6.703, 9.118, 9.685], [9.066, 6.73, 6.324], [6.862, 6.119, 11.478], [4.341, 6.862, 6.621], [4.889, 5.607, 5.716], [4.095, 0.231, 12.069], [9.337, 5.275, 5.643], [9.742, 3.665, 8.868], [8.013, 9.558, 12.134], [0.046, 7.358, 6.655], [2.492, 5.263, 10.066], [9.354, 4.731, 10.004], [7.828, 9.237, 7.244], [10.236, 9.623, 21.865], [0.745, 4.458, 17.448], [5.552, 2.146, 16.896], [0.849, 0.873, 21.585], [7.567, 7.872, 22.956], [6.416, 2.623, 23.395], [4.976, 2.621, 21.876], [3.608, 9.614, 23.338], [6.185, 4.818, 17.659], [1.164, 6.123, 23.401], [6.8, 7.496, 15.44], [6.416, 6.126, 23.395], [9.264, 10.512, 17.428], [10.454, 2.525, 19.739], [7.568, 4.374, 22.961], [3.607, 6.118, 23.349], [7.366, 10.132, 19.355], [0.849, 4.371, 21.588], [10.233, 2.623, 21.868], [10.6, 8.022, 18.905], [3.571, 0.871, 21.39], [6.096, 4.371, 21.579], [3.608, 2.613, 23.354], [10.66, 2.423, 16.102], [10.235, 6.123, 21.864], [1.009, 9.894, 15.48], [1.164, 2.62, 23.405], [5.788, 10.11, 16.926], [3.085, 1.416, 15.97], [1.315, 0.937, 17.776], [10.088, 9.729, 19.812], [10.4, 4.728, 15.611], [9.89, 0.63, 15.73], [3.475, 4.238, 16.841], [7.644, 6.424, 16.894], [6.098, 7.869, 21.57], [4.979, 6.119, 21.875], [3.574, 7.859, 21.389], [8.855, 2.627, 23.333], [6.926, 8.23, 19.5], [8.548, 7.494, 18.395], [2.702, 5.737, 19.098], [2.316, 7.868, 22.974], [2.314, 4.368, 22.981], [8.824, 4.373, 21.376], [9.011, 1.005, 13.706], [3.211, 5.128, 14.874], [8.824, 0.877, 21.376], [7.565, 0.874, 22.958], [10.553, 6.175, 19.748], [3.589, 7.664, 19.25], [8.855, 9.624, 23.326], [4.371, 4.391, 18.754], [3.996, 9.624, 15.27], [9.082, 0.915, 19.15], [3.572, 4.361, 21.397], [1.165, 9.621, 23.402], [4.981, 9.619, 21.867], [2.522, 3.025, 18.842], [2.316, 0.869, 22.976], [0.734, 8.047, 17.045], [0.852, 7.874, 21.58], [5.676, 0.767, 18.549], [6.416, 9.623, 23.388], [8.856, 6.127, 23.328], [1.962, 8.829, 19.248], [8.826, 7.871, 21.373], [7.574, 2.124, 18.518], [5.077, 6.19, 19.782], [6.094, 0.873, 21.574], [1.065, 4.465, 19.327], [2.574, 9.995, 16.848], [9.355, 6.642, 15.635], [9.104, 9.234, 14.687], [2.202, 1.088, 19.556], [7.139, 3.24, 16.97], [2.02, 2.73, 16.759], [6.682, 10.471, 14.316], [6.79, 2.663, 12.65], [9.463, 3.976, 13.952], [5.022, 3.477, 12.624], [0.914, 8.227, 13.445], [3.622, 8.284, 17.361], [8.066, 2.809, 14.03], [6.07, 7.56, 17.817], [8.153, 1.921, 15.827], [6.918, 3.85, 15.085], [1.725, 3.773, 15.094], [5.037, 2.673, 19.642], [5.19, 8.266, 16.064], [10.727, 7.95, 15.176], [3.673, 0.45, 18.435], [5.064, 9.214, 19.734], [4.52, 3.68, 14.391], [1.28, 6.244, 15.069], [8.647, 4.575, 16.895], [4.232, 6.789, 15.345], [5.083, 0.853, 15.221]]}, "run_times": ["melt and quench of 2 cells with the learned potential PET-MAD, 64 runs (170 atoms): 2,147 to 6,907 s each on 4 vCPUs (AMD EPYC, Intel Xeon).", "r²SCAN relaxation, 126 runs (170 atoms): 148 to 974 s each on 16 vCPUs (AMD EPYC, Intel Xeon).", "HSE06 single point, 4 runs (170 atoms): 543 to 800 s each on 16 vCPUs (AMD EPYC, Intel Xeon)."]}